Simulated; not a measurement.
{"formula": "Ca2ScIrO6", "space_group": "C2/m", "property": "Bader charges", "method": {"name": "r²SCAN, with Bader's analysis of the density", "program": "our DFT code", "known_error": "In our tests on over 100 crystals, our DFT code's and VASP's mean charges of an element differed by 0.01 e in the median, and by about 0.3 e at most, in perchlorates, where our DFT code's match a calculation with all the electrons."}, "notes": ["A Bader charge is not an oxidation state: in a salt it's usually smaller, and in an alloy it also counts how the atoms share the space.", "Our own script averages the atoms' charges, and gives any maximum of the density on a bond between two like atoms of a non-metal or metalloid to those atoms.", "Electrons between the atoms, as in an electride, count as an atom's unless the density has a maximum there.", "The values leave out spin–orbit coupling.", "The remaining notes are on the crystal's structure and ground state.", "Without a U, r²SCAN can turn an insulating oxide or halide with moments into a metal.", "The magnetic orders were compared without spin–orbit coupling, which is strong on Ir, and can change which is lowest.", "r²SCAN can give a metal moments that are too large, or that the real one lacks, and can choose the wrong order."], "caution": "The crystal's structure or ground state is in some doubt; see the notes after the results.", "values": {"mean_charges_e": {"Ca": 1.61, "Sc": 2.07, "Ir": 2.06, "O": -1.23}, "mean_basin_volumes_Å3": {"Ca": 11.9, "Sc": 8.1, "Ir": 11.0, "O": 12.8}}, "structure": {"cell": {"a": 9.492, "b": 5.552, "c": 5.561, "beta": 125.12}, "sites": [["Ca", "4i", 0.2477, 0, 0.7283], ["Sc", "2a", 0, 0, 0], ["Ir", "2d", 0, 0.5, 0.5], ["O", "4i", 0.2602, 0, 0.1605], ["O", "8j", 0.0555, 0.2547, 0.3129]], "relaxed_in": "r²SCAN", "starting_structure": "a calculated one, made by putting other elements into a structure from the Materials Project or the Crystallography Open Database and relaxing it with the learned potential PET-OMat"}, "ground_state": {"method": "r²SCAN", "program": "our DFT code", "energy_above_hull_meV_per_atom": 21, "magnetic_order": "ferromagnetic"}, "notes_on_the_results": {"notes": ["The remaining notes are on the crystal's structure and ground state.", "The crystal lies 21 meV per atom above another structure of this formula, one from Alexandria in space group P2_1/c.", "By the formula's charges, its Ir has four 5d electrons, and in an octahedron spin–orbit coupling usually leaves such an ion with no moment (J = 0). So the real crystal may well have no moments on Ir, and no order of them. In our tests K₂OsBr₆ and Ba₂YIrO₆ kept their moments even with the coupling, though both are really non-magnetic (Warzanowski et al., doi:10.1103/PhysRevB.108.125120, 2023; and Hammerath et al., arXiv:1707.06027, 2017)."]}, "run_times": {"this_property": ["Our DFT code, r²SCAN single point with Bader charges (10 atoms, 840 k-points, spin-polarised): 18 s on 16 vCPUs (AMD EPYC)."]}}